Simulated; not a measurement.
{"material": "amorphous SiO₂/largely crystalline HfO₂ with an oxide layer of 50% Al and 50% Ga", "family": "dipole layers between amorphous silica and largely crystalline hafnia", "design": {"dopant": "Ga", "codopant": "Al", "share": 50}, "added_cations_1e14_per_cm2": {"Al": 3.63, "Ga": 3.63}, "method": "Learned potentials made this structure. NEP89 quenched the two films, and PET-MAD relaxed them, and then, with every mass set to 25 u, melted the middle of the stack at 5000 K, held it at 3200 K for 4.5 ps, cooled it to 1400 K in 9 ps and then to 100 K, and relaxed it. r²SCAN at 500 eV (PAW, Γ point, dipole correction) then relaxed it for up to 12 steps, towards 0.12 eV/Å. Atoms tagged 0 stayed where the potentials put them, and those tagged 2 moved as one body. The undoped stacks' and crystalline oxides' values were calculated beforehand in the DFT code, with the same PAW files. A threshold shift is the vacuum step of a blank, which is the same stack with a layer of HfO₂, less this stack's.", "check_against_measurements": "This method missed its check: for six elements, differences between mean shifts were 0.32 V off, where 0.25 was allowed and predicting no change gives 0.44. That supports a large change's direction, and not its size. The other quantities are unchecked. Measured with Al alone, in other stacks: +40 mV for each 10¹⁴/cm² (Suarez-Segovia et al., IEEE Electron Device Letters), and +0.12 V for 0.56 nm of its oxide (Zheng et al., IEEE Transactions on Electron Devices, 2022). No measured shift was compared for Ga.", "limits": "There is no silicon channel, gate metal or fixed charge, and the layer was put at the interface by hand. The potentials have no explicit long-range electrostatics. PET-MAD's energies favour large dipoles more than r²SCAN's do, so it probably exaggerates differences between layers. The slab's free faces can set its gap. The melt's height is fixed by an assumed volume for each oxide, which the added thickness mostly repeats.", "note": "This is one small glass. Its step scatters from glass to glass by 0.6 to 1.2 V, depending on the layer, so only the mean of many is a prediction. A state's shares are as the DFT code divides it among the atoms, and another division would give other shares.", "zero_of_the_shifts": "The blank only adds HfO₂ to HfO₂, which should shift nothing, yet its vacuum step lies 0.26 ± 0.05 V from that of the stack with no layer, for an unknown cause. So the zero of these shifts is unsure by about that much, and those from the blank were mostly more negative than the measured ones.", "threshold_shift_of_all_cells_V": {"mean": 0.173, "standard_error": 0.076, "cells": 128, "mean_from_the_stack_with_no_layer": 0.437}, "r2SCAN": {"vacuum_step_hafnia_less_silica_eV": -2.151, "slab_gap_eV": 4.159, "highest_filled_state_shares": {"O": 0.94, "Si": 0.01, "Hf": 0.03, "Al": 0.0, "Ga": 0.02}, "lowest_empty_state_shares": {"O": 0.39, "Si": 0.0, "Hf": 0.61, "Al": 0.0, "Ga": 0.0}, "threshold_shift_V": 0.228, "largest_force_left_eV_per_angstrom": 0.057, "dopants": {"Al": {"effective_coordination_number": 4.1, "oxygen_bond_angstrom": 1.793, "share_of_its_oxygens_on_Si": 0.41, "share_of_its_oxygens_on_Hf": 0.59}, "Ga": {"effective_coordination_number": 4.45, "oxygen_bond_angstrom": 1.915, "share_of_its_oxygens_on_Si": 0.24, "share_of_its_oxygens_on_Hf": 0.76}}, "Si_O_Si_bridges": 43, "oxygens_on_one_Si": 10, "O_O_bonds": 0}, "structure_from_the_learned_potentials": {"cell_angstrom": [10.5, 10.5, 28.0], "elements": "O O O O O Si O Si O O O O Si O Si O Si O Si O O O O Si O Si Si Si O Si O O O Si O Si Si O Si Si O O Si O O Si O Si O O O O O O O Si Si O O O O Si O O O O O O Si O O Si O O O O Hf O Hf Hf Hf Hf O O O O O O O Hf O O O O O O Hf O Hf Hf O O O O O O Hf O O O O Hf O Hf O O O Hf O Hf O O O O Hf O O O O O Hf Hf Hf O O Hf Hf O O Hf O Hf Hf Hf O Al Al Al Ga O O O O Ga O Al Ga O Ga O O O O O", "tags": "11101000101010011001111111101001000111111101001000110011101000000100001011211122222121222121112122121111212211212121222222112212221211111211211211111111111111111111", "positions_angstrom": [[4.434, 1.586, 10.342], [2.432, 7.741, 9.643], [5.82, 5.401, 11.247], [7.817, 4.798, 7.768], [8.207, 4.057, 14.075], [1.522, 1.25, 6.017], [5.402, 3.393, 7.511], [4.64, 0.647, 6.148], [5.876, 10.014, 12.6], [2.52, 8.545, 5.197], [4.071, 4.627, 9.525], [1.077, 5.396, 6.498], [4.588, 0.348, 9.276], [9.558, 6.74, 7.729], [8.636, 4.002, 6.612], [9.493, 1.176, 9.342], [2.069, 6.858, 10.943], [3.071, 0.876, 5.903], [10.462, 2.067, 8.37], [1.315, 7.702, 12.075], [1.37, 5.544, 10.311], [7.572, 6.623, 9.605], [5.07, 1.887, 13.011], [0.301, 4.35, 10.407], [8.352, 2.476, 11.488], [1.152, 0.954, 12.911], [5.971, 0.732, 13.685], [1.106, 8.886, 5.914], [8.029, 5.744, 12.26], [4.436, 5.568, 5.516], [0.708, 10.421, 5.454], [0.707, 3.057, 9.499], [4.964, 9.688, 5.515], [10.241, 6.297, 6.31], [1.336, 2.779, 5.411], [6.641, 9.57, 11.231], [4.272, 4.995, 11.071], [8.054, 10.349, 11.085], [3.951, 2.064, 11.831], [9.073, 1.129, 10.96], [3.455, 6.274, 11.57], [9.443, 4.948, 9.746], [2.011, 4.146, 6.044], [1.991, 1.597, 16.198], [1.316, 8.785, 7.541], [4.153, 4.334, 7.996], [2.579, 1.262, 12.202], [5.995, 3.208, 5.987], [0.04, 7.7, 5.532], [4.352, 5.691, 7.137], [10.438, 4.082, 11.947], [10.431, 0.795, 11.868], [7.597, 3.036, 5.881], [9.241, 5.176, 5.642], [3.119, 10.163, 9.153], [1.618, 2.915, 15.238], [7.046, 6.452, 11.127], [9.753, 3.099, 7.353], [6.74, 7.982, 11.474], [5.626, 4.54, 5.122], [3.855, 8.33, 7.436], [4.02, 8.399, 5.806], [4.667, 7.1, 5.07], [5.421, 1.825, 5.383], [1.115, 1.322, 7.562], [5.714, 9.875, 9.928], [2.792, 3.655, 7.397], [5.012, 0.698, 7.732], [2.661, 8.774, 8.458], [3.067, 4.83, 5.002], [3.779, 3.671, 11.852], [8.626, 5.834, 8.698], [5.514, 2.78, 15.984], [5.728, 5.3, 19.1], [2.199, 2.007, 22.997], [0.473, 6.287, 17.377], [4.087, 9.393, 18.895], [5.79, 0.168, 19.299], [7.449, 8.404, 22.57], [2.197, 5.818, 21.475], [0.448, 8.406, 22.572], [0.449, 3.154, 22.572], [7.449, 6.931, 21.182], [1.912, 3.278, 18.464], [0.448, 9.656, 20.988], [0.144, 0.608, 17.522], [0.449, 1.683, 21.182], [5.7, 7.259, 22.996], [0.449, 4.406, 20.989], [8.988, 4.051, 15.879], [9.196, 9.698, 22.943], [3.907, 0.221, 17.432], [2.236, 5.661, 19.384], [9.042, 0.356, 19.378], [9.198, 2.007, 22.996], [9.166, 5.565, 19.424], [3.949, 8.404, 22.573], [7.448, 1.682, 21.182], [5.651, 1.386, 17.319], [5.698, 5.818, 21.474], [7.462, 5.002, 17.097], [2.201, 0.46, 19.323], [3.877, 5.396, 17.128], [7.492, 7.784, 17.127], [2.198, 7.258, 22.998], [6.838, 7.773, 14.236], [5.698, 0.569, 21.471], [9.198, 7.257, 22.997], [9.503, 3.43, 18.179], [5.672, 8.099, 18.811], [3.946, 4.404, 20.991], [0.577, 9.607, 18.802], [7.448, 9.655, 20.986], [2.291, 7.172, 16.85], [3.946, 9.654, 20.989], [7.307, 0.027, 17.075], [2.196, 9.699, 22.946], [2.198, 0.569, 21.472], [0.449, 6.932, 21.183], [9.198, 0.57, 21.471], [5.698, 2.008, 22.997], [5.698, 4.45, 22.948], [9.393, 8.474, 18.522], [4.24, 2.504, 18.371], [7.448, 3.154, 22.572], [3.949, 1.682, 21.183], [0.459, 3.879, 15.847], [3.948, 6.931, 21.186], [7.446, 4.405, 20.989], [2.195, 4.449, 22.949], [7.63, 4.233, 18.911], [9.199, 5.818, 21.473], [7.434, 9.302, 18.749], [0.936, 8.845, 16.797], [7.502, 0.985, 14.044], [5.116, 8.568, 14.67], [3.72, 4.346, 18.874], [9.198, 4.448, 22.945], [2.377, 8.34, 18.676], [9.483, 7.748, 16.535], [5.699, 9.7, 22.945], [0.467, 4.768, 18.772], [5.889, 6.517, 17.269], [3.948, 3.154, 22.573], [5.353, 0.048, 15.053], [2.638, 1.625, 17.958], [8.202, 0.426, 15.516], [8.754, 3.955, 12.368], [9.036, 1.609, 17.985], [3.676, 8.52, 13.456], [1.803, 7.326, 15.005], [8.8, 1.983, 16.124], [7.171, 2.376, 18.403], [4.562, 4.243, 15.52], [0.863, 2.125, 14.002], [1.968, 8.32, 13.559], [7.468, 6.055, 14.184], [2.934, 3.764, 14.895], [0.698, 10.458, 15.794], [4.38, 7.874, 16.483], [9.409, 9.63, 15.5], [5.725, 5.667, 15.217], [1.283, 10.086, 13.93], [9.003, 6.197, 15.334]]}, "structure_after_r2SCAN": {"cell_angstrom": [10.5, 10.5, 28.0], "elements": "O O O O O Si O Si O O O O Si O Si O Si O Si O O O O Si O Si Si Si O Si O O O Si O Si Si O Si Si O O Si O O Si O Si O O O O O O O Si Si O O O O Si O O O O O O Si O O Si O O O O Hf O Hf Hf Hf Hf O O O O O O O Hf O O O O O O Hf O Hf Hf O O O O O O Hf O O O O Hf O Hf O O O Hf O Hf O O O O Hf O O O O O Hf Hf Hf O O Hf Hf O O Hf O Hf Hf Hf O Al Al Al Ga O O O O Ga O Al Ga O Ga O O O O O", "tags": "11101000101010011001111111101001000111111101001000110011101000000100001011211122222121222121112122121111212211212121222222112212221211111211211211111111111111111111", "positions_angstrom": [[4.494, 1.61, 10.263], [2.496, 7.711, 9.617], [5.792, 5.42, 11.262], [7.817, 4.798, 7.768], [8.215, 3.935, 13.901], [1.522, 1.25, 6.017], [5.402, 3.393, 7.511], [4.64, 0.647, 6.148], [5.864, 9.986, 12.537], [2.52, 8.545, 5.197], [4.073, 4.652, 9.518], [1.077, 5.396, 6.498], [4.583, 0.334, 9.248], [9.558, 6.74, 7.729], [8.636, 4.002, 6.612], [9.484, 1.12, 9.261], [2.05, 6.823, 10.873], [3.071, 0.876, 5.903], [10.462, 2.067, 8.37], [1.252, 7.682, 11.956], [1.37, 5.524, 10.202], [7.544, 6.624, 9.566], [5.142, 1.897, 12.888], [0.304, 4.343, 10.374], [8.383, 2.449, 11.348], [1.201, 0.904, 12.745], [6.048, 0.754, 13.56], [1.106, 8.886, 5.914], [8.051, 5.717, 12.158], [4.436, 5.568, 5.516], [0.708, 10.421, 5.454], [0.694, 3.027, 9.509], [4.964, 9.688, 5.515], [10.241, 6.297, 6.31], [1.336, 2.779, 5.411], [6.64, 9.54, 11.163], [4.252, 4.994, 11.064], [8.053, 10.308, 11.019], [3.989, 2.06, 11.741], [9.079, 1.08, 10.865], [3.393, 6.234, 11.581], [9.421, 4.936, 9.757], [2.011, 4.146, 6.044], [2.124, 1.509, 15.949], [1.316, 8.785, 7.541], [4.153, 4.334, 7.996], [2.638, 1.214, 12.063], [5.995, 3.208, 5.987], [0.04, 7.7, 5.532], [4.352, 5.691, 7.137], [10.468, 4.083, 11.918], [10.459, 0.741, 11.732], [7.597, 3.036, 5.881], [9.241, 5.176, 5.642], [3.105, 10.166, 9.159], [1.712, 2.843, 15.04], [7.029, 6.442, 11.08], [9.753, 3.099, 7.353], [6.732, 7.963, 11.447], [5.626, 4.54, 5.122], [3.855, 8.33, 7.436], [4.02, 8.399, 5.806], [4.667, 7.1, 5.07], [5.421, 1.825, 5.383], [1.115, 1.322, 7.562], [5.694, 9.833, 9.886], [2.792, 3.655, 7.397], [5.012, 0.698, 7.732], [2.661, 8.774, 8.458], [3.067, 4.83, 5.002], [3.772, 3.654, 11.813], [8.626, 5.834, 8.698], [5.652, 2.707, 15.722], [5.848, 5.182, 18.82], [2.328, 1.857, 22.701], [0.594, 6.2, 17.127], [4.217, 9.254, 18.596], [5.908, 0.032, 18.998], [7.578, 8.254, 22.274], [2.326, 5.668, 21.178], [0.577, 8.256, 22.276], [0.578, 3.004, 22.276], [7.578, 6.781, 20.886], [2.044, 3.141, 18.212], [0.577, 9.506, 20.691], [0.272, 0.52, 17.282], [0.578, 1.533, 20.886], [5.828, 7.11, 22.7], [0.578, 4.256, 20.693], [9.083, 3.939, 15.638], [9.325, 9.548, 22.647], [4.001, 0.095, 17.155], [2.354, 5.52, 19.089], [9.148, 0.224, 19.098], [9.326, 1.857, 22.7], [9.29, 5.424, 19.128], [4.078, 8.254, 22.277], [7.576, 1.532, 20.886], [5.759, 1.251, 17.003], [5.826, 5.668, 21.178], [7.578, 4.881, 16.829], [2.338, 0.335, 19.047], [3.984, 5.289, 16.85], [7.663, 7.636, 16.901], [2.327, 7.108, 22.702], [6.87, 7.726, 14.161], [5.826, 0.419, 21.175], [9.327, 7.108, 22.701], [9.605, 3.285, 17.941], [5.807, 7.967, 18.531], [4.075, 4.254, 20.695], [0.72, 9.495, 18.533], [7.577, 9.505, 20.69], [2.423, 7.064, 16.607], [4.075, 9.504, 20.692], [7.45, -0.109, 16.793], [2.325, 9.549, 22.65], [2.326, 0.419, 21.176], [0.577, 6.782, 20.887], [9.327, 0.42, 21.175], [5.827, 1.858, 22.7], [5.826, 4.3, 22.652], [9.551, 8.368, 18.241], [4.366, 2.384, 18.068], [7.577, 3.004, 22.276], [4.077, 1.532, 20.887], [0.581, 3.803, 15.709], [4.077, 6.781, 20.89], [7.575, 4.255, 20.693], [2.324, 4.299, 22.653], [7.743, 4.092, 18.632], [9.327, 5.669, 21.177], [7.578, 9.167, 18.464], [1.123, 8.785, 16.556], [7.606, 0.898, 13.82], [5.178, 8.612, 14.476], [3.846, 4.219, 18.585], [9.326, 4.298, 22.649], [2.499, 8.203, 18.444], [9.656, 7.628, 16.267], [5.828, 9.55, 22.649], [0.591, 4.629, 18.464], [6.031, 6.419, 17.006], [4.077, 3.004, 22.277], [5.44, 0.097, 14.944], [2.77, 1.504, 17.695], [8.353, 0.298, 15.251], [8.766, 3.922, 12.223], [9.137, 1.476, 17.706], [3.692, 8.492, 13.327], [1.802, 7.207, 14.794], [8.957, 1.856, 15.842], [7.293, 2.242, 18.091], [4.664, 4.139, 15.263], [0.905, 2.08, 13.822], [1.991, 8.264, 13.407], [7.509, 6.001, 14.04], [3.025, 3.678, 14.659], [0.82, 10.394, 15.577], [4.471, 7.814, 16.254], [9.557, 9.508, 15.251], [5.829, 5.557, 14.979], [1.355, 10.037, 13.737], [9.108, 6.086, 15.084]]}, "run_times": ["melt and quench of 2 cells with the learned potential PET-MAD, 64 runs (164 atoms): 2,013 to 5,082 s each on 4 vCPUs (AMD EPYC, Intel Xeon).", "r²SCAN relaxation, 128 runs (164 atoms): 107 to 628 s each on 16 vCPUs (AMD EPYC, Intel Xeon).", "HSE06 single point, 4 runs (164 atoms): 346 to 918 s each on 16 vCPUs (AMD EPYC, Intel Xeon)."]}